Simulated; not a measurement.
{"formula": "NiThI", "space_group": "C2/m", "property": "plasma frequency and Fermi velocity", "method": {"name": "r²SCAN+rVV10", "program": "The DFT code and BoltzTraP2 26.3.1", "known_error": "In our tests on 28 metals, its plasma frequencies missed the measured ones by 13% in the median and were mostly too high, most of all in the magnets Fe and FeSn, at 1.7 and 2.6 times the measured."}, "notes": ["BoltzTraP2 interpolated the bands from 892 irreducible k-points. The sums over the Fermi surface are at 300 K, without spin–orbit coupling. The plasma frequency is Drude's, unscreened. All electrons are taken to have one mean free path λ, which isn't calculated. Correlations that make electrons heavier are left out."], "structure": {"cell": {"a": 7.087, "b": 4.172, "c": 11.719, "beta": 98.51}, "sites": [["Ni", "4i", 0.1662, 0, 0.4973], ["Th", "4i", 0.4201, 0, 0.3492], ["I", "4i", 0.293, 0, 0.8515]], "relaxed_in": "r²SCAN+rVV10", "starting_structure": "a calculated one from the Alexandria database"}, "values": {"plasma_frequency_eV": 1.72, "rms_fermi_velocity_1e5_m_per_s": 2.82, "resistivity_times_mean_free_path_1e-16_ohm_m2": 47.6, "lowest_plasma_frequency_eV": 0.27, "highest_plasma_frequency_eV": 2.42, "resistivity_times_mean_free_path_along_best_axis_1e-16_ohm_m2": 25.3, "resistivity_times_mean_free_path_along_worst_axis_1e-16_ohm_m2": null}, "ground_state": {"method": "r²SCAN+rVV10", "program": "dft", "energy_above_hull_meV_per_atom": 7, "magnetic_order": "none"}, "notes_on_the_results": {"notes": ["The plasma frequency is 2.42 eV along b, 1.72 along a and 0.27 normal to the ab plane, with a root mean square of 1.72. On their own k-mesh, these sums have 0.41 states per eV and atom at the Fermi level.", "The resistivity times λ is 25.3 × 10⁻¹⁶ Ω m² along b, 43.5 along a and 1900 normal to the ab plane, with a harmonic mean of 47.6. A product of over 999 isn't given as a value, since it is only rough, and the k-mesh's noise can make it far too low.", "The remaining notes are on the crystal's structure and ground state.", "The crystal lies 7 meV per atom above another structure of this formula, one from our own calculations in space group C2/m too but with its atoms arranged differently."]}, "run_times": {"this_property": ["r²SCAN+rVV10 single point with band energies, 5 runs (6 atoms, 300 k-points): from 5 s (bands at 138 k-points) to 23 s (bands at 320 k-points) on 16 vCPUs, summing to 70 s.", "BoltzTraP2, band interpolation and Boltzmann transport, 3 runs (6 atoms, 4 bands): from 3 s (138 irreducible k-points) to 6 s (892 irreducible k-points) on 4 vCPUs (AMD EPYC), summing to 12 s.", "Together these used 19 vCPU-minutes."]}}